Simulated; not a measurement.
{"formula": "YNiGe", "space_group": "Imm2", "property": "plasma frequency and Fermi velocity", "method": {"name": "r²SCAN", "program": "The DFT code and BoltzTraP2 26.3.1", "known_error": "In our tests on 28 metals, its plasma frequencies missed the measured ones by 13% in the median and were mostly too high, most of all in the magnets Fe and FeSn, at 1.7 and 2.6 times the measured."}, "notes": ["BoltzTraP2 interpolated the bands from 792 irreducible k-points. The sums over the Fermi surface are at 300 K, without spin–orbit coupling. The plasma frequency is Drude's, unscreened. All electrons are taken to have one mean free path λ, which isn't calculated. Correlations that make electrons heavier are left out."], "caution": "The crystal's structure or ground state is in some doubt; see the notes after the results.", "values": {"plasma_frequency_eV": 2.84, "rms_fermi_velocity_1e5_m_per_s": 3.64, "resistivity_times_mean_free_path_1e-16_ohm_m2": 24.6, "lowest_plasma_frequency_eV": 1.87, "highest_plasma_frequency_eV": 3.77, "resistivity_times_mean_free_path_along_best_axis_1e-16_ohm_m2": 13.3, "resistivity_times_mean_free_path_along_worst_axis_1e-16_ohm_m2": 51.4}, "structure": {"cell": {"a": 4.209, "b": 20.89, "c": 7.238}, "sites": [["Y", "2a", 0, 0, 0], ["Y", "2b", 0, 0.5, 0.0758], ["Y", "4d", 0, 0.1652, 0.0817], ["Y", "4d", 0, 0.3304, 0.0045], ["Ni", "4d", 0, 0.0716, 0.3712], ["Ni", "4d", 0, 0.2321, 0.7123], ["Ni", "4d", 0, 0.3952, 0.3729], ["Ge", "4d", 0, 0.0977, 0.7022], ["Ge", "4d", 0, 0.267, 0.3811], ["Ge", "4d", 0, 0.432, 0.7037]], "relaxed_in": "r²SCAN", "starting_structure": "a guess, made by putting other elements into another crystal's structure, and relaxing or resizing it with learned potentials"}, "ground_state": {"method": "r²SCAN", "program": "dft", "energy_above_hull_meV_per_atom": 8, "magnetic_order": "none"}, "notes_on_the_results": {"notes": ["The plasma frequency is 3.77 eV along a, 2.55 along c and 1.87 along b, with a root mean square of 2.84. On their own k-mesh, these sums have 0.41 states per eV and atom at the Fermi level.", "The resistivity times λ is 13.3 × 10⁻¹⁶ Ω m² along a, 36.3 along c and 51.4 along b, with a harmonic mean of 24.6.", "The remaining notes are on the crystal's structure and ground state.", "The crystal lies 8 meV per atom above another structure of this formula, one from the Materials Project in space group Pnma."]}, "run_times": {"this_property": ["r²SCAN single point with band energies, 7 runs (18 atoms, 200 k-points): from 53 s (bands at 142 k-points) to 3.7 min (bands at 792 k-points) on 16 vCPUs (Intel Xeon), summing to 14 min.", "BoltzTraP2, band interpolation and Boltzmann transport, 4 runs (18 atoms, 9 bands): from 3 s (59 irreducible k-points) to 10 s (792 irreducible k-points) on 4 vCPUs (AMD EPYC), summing to 22 s.", "Together these used 3.8 vCPU-hours."]}}